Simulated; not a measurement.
{"conductor": "CuAl2 (θ phase)", "boundary": "(213) twin boundary", "disorientation_deg": 62, "series": ["The resistance of grain boundaries in CuAl2 (θ phase): twins by 180° about the boundary's normal", "The resistance of the (213) twin boundary in θ phase conductors"], "method": "Landauer transmission at zero bias between two semi-infinite perfect crystals, from plane-wave PAW DFT in our DFT code, in r²SCAN, PBEsol and LAK (the meta-GGA of Lebeda, Aschebrock and Kümmel), all on one structure. The junction's potential comes from a slab of 234 atoms, with about 15 Å or more of each crystal, k-points that span 38 Å or more, a Gaussian smearing of 0.1 eV and no search for lower electronic states. The program then solved that slab again with Fermi–Dirac occupations at 300 K, on k-points that it chose for an error of 1% in the resistance (122 inequivalent ones in r²SCAN, where the table of runs counts the first run's). Each crystal's potential comes from a bulk run of its own. The plane waves fade out smoothly around 450 eV in r²SCAN, 360 eV in PBEsol and 570 eV in LAK. The conductance per area, G, is averaged over the electrons' energies at 300 K, with the atoms at rest, and is summed over 795 inequivalent k-points in r²SCAN, which the program refined. With G₁ and G₂ the perfect crystals' ballistic conductances, the specific resistance is 1/G − (1/G₁ + 1/G₂)/2, a formula that takes the arriving electrons' directions to be randomised. 1 fΩ m² is 10⁻¹⁵ Ω m².", "structure_found_by": "The clean boundary is flat, ordered and at 0 K. 3,514 trials on interatomic potentials, ranked by the learned potential PET-MAD, proposed its forms, at the crystal's own composition. r²SCAN relaxed the best in a periodic bicrystal, whose boundaries are about 12 Å apart, and this is the lowest that ended soundly, or the simplest that ties with it. It was then set between two perfect crystals at r²SCAN's lattice, which were held at the offset of that bicrystal's grains, and r²SCAN relaxed the 23 Å between them again, in a slab with about 7 Å or more of each.", "tests": "On 15 ordered grain boundaries in 11 conductors, 25 Å of each crystal in the slab changed the resistance by at most 0.5%. Relaxing a region about 10 Å thicker around each of those boundaries changed its resistance by at most 2%. As a second code, SIESTA with TBtrans repeated 200 of our smaller ordered boundaries in PBEsol, on the same structures and by the same formula. Of those, 95 had a guest, and 183 were drawn at random. It gave no result on 2 more. Our DFT code's whole resistance differed from SIESTA's by a median 1.3%, and by at most 20%.", "lab_check": "We found no usable measurement of the resistance of a boundary or fault in such a compound. On elemental metals' clean boundaries this method missed its lab check, as in earlier studies, since real polycrystals resisted up to several times as much.", "doubts": ["Some of these results are doubtful; see the notes after them."], "results": {"r²SCAN": {"specific_resistance_fOhm_m2": 0.652, "conductance_per_fOhm_m2": 0.6027, "perfect_crystal's_ballistic_conductance_per_fOhm_m2": 0.993, "percent_of_channels_reflected": 39.3, "program's_estimate_of_the_k_sum's_error_in_the_conductance_percent": 0.7}, "PBEsol": {"specific_resistance_fOhm_m2": 0.593, "conductance_per_fOhm_m2": 0.6383, "perfect_crystal's_ballistic_conductance_per_fOhm_m2": 1.03, "percent_of_channels_reflected": 37.8, "program's_estimate_of_the_k_sum's_error_in_the_conductance_percent": 0.7}, "LAK": {"specific_resistance_fOhm_m2": 0.681, "conductance_per_fOhm_m2": 0.5852, "perfect_crystal's_ballistic_conductance_per_fOhm_m2": 0.973, "percent_of_channels_reflected": 39.9, "program's_estimate_of_the_k_sum's_error_in_the_conductance_percent": 0.7}}, "range_across_methods_as_percent_of_their_mean": 13.8, "resistivity_that_one_such_boundary_across_a_line_every_10_nm_would_add_uOhm_cm": {"r²SCAN": 6.52, "PBEsol": 5.93, "LAK": 6.81}, "copper_calculated_likewise": {"boundary": "Σ5 (210)[001] symmetric tilt boundary", "specific_resistance_fOhm_m2": {"r²SCAN": 0.142, "PBEsol": 0.14, "LAK": 0.146}, "this_boundary's_over_that": {"r²SCAN": 4.6, "PBEsol": 4.2, "LAK": 4.7}}, "the_boundary": {"about": "In r²SCAN, for the clean boundary in the periodic bicrystal. A bond joins unlike atoms within 3.2 Å. An atom is disturbed if its neighbours lie, as a root mean square, over a tenth of the shortest bond from their places in either grain. The grains are distorted even in their middles, so the bicrystal's two boundaries interact. ", "lattice_constants_A": [6.001, 6.001, 4.8], "energy_J_m2": 0.355, "excess_volume_A3_per_A2": 0.09, "repeat's_area_A2": 62.9, "the_boundary's_plane_is": "a mirror", "disturbed_atoms_per_nm2": 28.6, "net_bonds_missing_per_nm2": 3.2, "shortest_distances_A": {"bicrystal": {"Al–Al": 2.67, "Al–Cu": 2.44, "Cu–Cu": 2.33}, "bulk": {"Al–Al": 2.7, "Al–Cu": 2.56, "Cu–Cu": 2.4}}}, "its_electrons": {"method": "r²SCAN", "percent_reflected_at_0.15_eV_below_the_Fermi_level_at_it_and_0.15_eV_above": [40, 39, 39], "least_and_most_Bader_charge_e": {"between_the_crystals": {"Cu": [-2.26, -1.58], "Al": [0.54, 1.18]}, "in_the_lower_crystal": {"Cu": -2.11, "Al": 1.06}}}, "structure": {"repeat_in_the_plane_A": [[4.8752, 0.0, 0.0], [-1.1814, 12.9011, 0.0]], "lower_crystal": {"fills_the_heights_below_A": 0.731, "vectors_A": [[4.8752, 0.0, 0.0], [-1.1814, 12.9011, 0.0], [-1.1814, 4.5259, 1.3743]], "atoms_A": [["Cu", 3.028, 8.206, 3.823], ["Cu", 1.847, 8.544, 5.884], ["Al", 6.642, 10.408, 4.136], ["Al", 3.108, 6.343, 5.571], ["Al", 5.466, 7.446, 3.948], ["Al", 4.285, 9.305, 5.76]]}, "atoms_between_A": [["Cu", -0.661, 12.045, 1.066], ["Al", 1.776, 11.282, 1.192], ["Al", 4.141, 1.342, 1.368], ["Al", 0.597, 5.671, 1.443], ["Al", 1.773, 8.618, 1.645], ["Cu", -0.667, 7.874, 1.762], ["Cu", 4.221, 3.666, 2.424], ["Al", 1.78, 2.898, 2.553], ["Al", 2.956, 5.89, 2.745], ["Al", -0.573, 10.189, 2.832], ["Al", 1.781, 0.229, 3.004], ["Cu", 3.038, 12.383, 3.122], ["Cu", 3.032, 8.214, 3.841], ["Al", 0.592, 7.466, 3.969], ["Al", 1.778, 10.395, 4.151], ["Al", 4.308, 1.803, 4.176], ["Al", 0.609, 4.791, 4.329], ["Cu", 3.047, 4.014, 4.457], ["Cu", 1.868, 12.709, 5.189], ["Al", -0.575, 11.939, 5.303], ["Al", 1.786, 2.006, 5.451], ["Al", 3.13, 6.346, 5.545], ["Al", -0.581, 9.296, 5.816], ["Cu", 1.857, 8.548, 5.928], ["Cu", 1.871, 4.345, 6.49], ["Al", 4.311, 3.576, 6.613], ["Al", 0.601, 6.586, 6.865], ["Al", 1.941, 10.848, 6.966], ["Al", 4.301, 0.894, 7.106], ["Cu", 1.859, 0.129, 7.239], ["Cu", 0.68, 8.898, 8.035], ["Al", 1.931, 2.465, 8.212], ["Al", 3.121, 8.193, 8.177], ["Al", -0.597, 11.035, 8.296], ["Al", 3.149, 5.499, 8.364], ["Cu", 0.699, 4.696, 8.51], ["Cu", 0.663, 0.458, 9.275], ["Al", 1.947, 12.539, 9.414], ["Al", 4.299, 2.684, 9.522], ["Al", 0.784, 7.025, 9.699], ["Al", 1.945, 9.916, 10.119], ["Cu", -0.489, 9.246, 10.195], ["Cu", 4.405, 4.976, 10.529], ["Al", 1.972, 4.233, 10.587], ["Al", 3.138, 7.282, 11.045], ["Al", 1.921, 1.589, 11.059], ["Al", -0.433, 11.572, 11.085], ["Cu", 4.302, 0.92, 11.282], ["Al", -0.015, 3.192, 12.456], ["Al", 0.78, 6.097, 12.456], ["Cu", 3.158, 9.599, 12.456], ["Cu", 3.138, 5.273, 12.456], ["Al", 0.728, 8.777, 12.456], ["Al", 1.936, 11.879, 12.456], ["Cu", 4.302, 0.92, 13.629], ["Al", -0.433, 11.572, 13.826], ["Al", 1.921, 1.589, 13.852], ["Al", 3.138, 7.282, 13.866], ["Al", 1.972, 4.233, 14.324], ["Cu", 4.405, 4.976, 14.382], ["Cu", -0.489, 9.246, 14.716], ["Al", 1.945, 9.916, 14.792], ["Al", 0.784, 7.025, 15.212], ["Al", 4.299, 2.684, 15.389], ["Al", 1.947, 12.539, 15.497], ["Cu", 0.663, 0.458, 15.637], ["Cu", 0.699, 4.696, 16.401], ["Al", 3.149, 5.499, 16.547], ["Al", -0.597, 11.035, 16.615], ["Al", 3.121, 8.193, 16.734], ["Al", 1.931, 2.465, 16.699], ["Cu", 0.68, 8.898, 16.876], ["Cu", 1.859, 0.129, 17.672], ["Al", 4.301, 0.894, 17.805], ["Al", 1.941, 10.848, 17.945], ["Al", 0.601, 6.586, 18.046], ["Al", 4.311, 3.576, 18.298], ["Cu", 1.871, 4.345, 18.421], ["Cu", 1.857, 8.548, 18.983], ["Al", -0.581, 9.296, 19.095], ["Al", 3.13, 6.346, 19.366], ["Al", 1.786, 2.006, 19.46], ["Al", -0.575, 11.939, 19.608], ["Cu", 1.868, 12.709, 19.722], ["Cu", 3.047, 4.014, 20.454], ["Al", 0.609, 4.791, 20.582], ["Al", 4.308, 1.803, 20.735], ["Al", 1.778, 10.395, 20.76], ["Al", 0.592, 7.466, 20.943], ["Cu", 3.032, 8.214, 21.071], ["Cu", 3.038, 12.383, 21.789], ["Al", 1.781, 0.229, 21.907], ["Al", -0.573, 10.189, 22.079], ["Al", 2.956, 5.89, 22.166], ["Al", 1.78, 2.898, 22.358], ["Cu", 4.221, 3.666, 22.487], ["Cu", -0.667, 7.874, 23.149], ["Al", 1.773, 8.618, 23.266], ["Al", 0.597, 5.671, 23.468], ["Al", 4.141, 1.342, 23.543], ["Al", 1.776, 11.282, 23.72], ["Cu", -0.661, 12.045, 23.845]], "upper_crystal": {"fills_the_heights_above_A": 24.18, "vectors_A": [[-4.8752, 0.0, 0.0], [1.1814, -12.9011, 0.0], [1.1814, -4.5259, 1.3743]], "atoms_A": [["Cu", 0.666, 4.695, 16.278], ["Cu", 1.847, 4.357, 18.34], ["Al", -2.948, 2.493, 16.591], ["Al", 0.586, 6.558, 18.027], ["Al", -1.772, 5.455, 16.403], ["Al", -0.591, 3.597, 18.215]]}}, "notes_on_the_results": {"doubts": ["Its disturbed atoms lie in separate layers, or spread over more than 9 Å, so it may include a fault beside the named boundary, and its values are those of the whole."]}, "run_times": ["r²SCAN relaxation between two leads, in our DFT code (162 atoms): 12 s on one H200.", "r²SCAN transmission in our DFT code (234 atoms): 326 s on one H200.", "PBEsol transmission in our DFT code (234 atoms): 223 s on one H200.", "LAK transmission in our DFT code (234 atoms): 631 s on one H200."]}